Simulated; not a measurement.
{"formula": "Ca2YNpN4", "space_group": "P2/m", "property": "electric field gradients and quadrupole couplings", "method": {"name": "r²SCAN", "program": "dft", "known_error": "In our tests on 74 crystals, none a known magnet or with a U, 83 quadrupole couplings lay typically 10% from the measured ones, but small ones can be far off, and in four salts with nearly degenerate d orbitals Fe's Mössbauer splittings were mostly 1.6 to 3 times too large."}, "notes": ["The gradients are for atoms at rest. Vzz is the tensor's principal value of largest size. A coupling is the size of eQVzz/h, for the isotope's tabulated quadrupole moment Q (Stone, IAEA, INDC(NDS)-0833, 2021). A site's number counts its element's sites in the structure's order.", "Spin–orbit coupling is left out, which can move the gradients at and beside Np. In our tests it moved some heavy elements' by next to nothing, and Bi's in Bi₂Se₃ by over half.", "The gradients are those of the magnetic state, whose order, uneven filling of the orbitals or slight distortion can give a site a gradient or an asymmetry that the structure's symmetry forbids. Where it makes a site's atoms differ, the largest is given. An NQR line leaves out the hyperfine field of that order, which would split it.", "The remaining notes are on the crystal's structure and ground state.", "A partly filled 5f shell has several states in r²SCAN, and a calculation can end in one that is up to 0.1 eV per atom above the lowest, with another gap and another ranking of the magnetic orders.", "The ground state's moments on neptunium are the spins alone, without the orbital moments that spin–orbit coupling brings. The real moments on neptunium, and their order, may be quite different, or they may vanish.", "r²SCAN puts the filled 5f levels of neptunium too high and the empty ones too low, so the real gap may be much wider than r²SCAN's.", "r²SCAN can choose the wrong magnetic order, or give one to a crystal that really has none."], "caution": "Some of these results are doubtful; see the notes after them.", "values": {"sites": {"Ca1": {"Vzz_1e21_V_per_m2": 2.54, "asymmetry": 0.59, "isotope": "43Ca", "quadrupole_coupling_size_MHz": 2.5, "highest_NQR_line_MHz": 0.517}, "Ca2": {"Vzz_1e21_V_per_m2": -3.05, "asymmetry": 0.16, "isotope": "43Ca", "quadrupole_coupling_size_MHz": 3.01, "highest_NQR_line_MHz": 0.642}, "Y": {"Vzz_1e21_V_per_m2": -8.1, "asymmetry": 0.58}, "Np": {"Vzz_1e21_V_per_m2": null}, "N1": {"Vzz_1e21_V_per_m2": 0.4, "asymmetry": 0.98, "isotope": "14N", "quadrupole_coupling_size_MHz": 0.197, "highest_NQR_line_MHz": 0.196}, "N2": {"Vzz_1e21_V_per_m2": -1.08, "asymmetry": 0.74, "Vzz_axis": "towards a neighbouring Y", "isotope": "14N", "quadrupole_coupling_size_MHz": 0.533, "highest_NQR_line_MHz": 0.499}}}, "structure": {"cell": {"a": 5.943, "b": 3.513, "c": 5.984, "beta": 108.34}, "sites": [["Ca", "1a", 0, 0, 0], ["Ca", "1e", 0.5, 0.5, 0], ["Y", "1f", 0, 0.5, 0.5], ["Np", "1g", 0.5, 0, 0.5], ["N", "2m", 0.2661, 0, 0.7116], ["N", "2n", 0.2633, 0.5, 0.2736]], "relaxed_in": "r²SCAN", "starting_structure": "a calculated one from the Alexandria database"}, "ground_state": {"method": "r²SCAN", "program": "dft", "energy_above_hull_meV_per_atom": 8, "magnetic_order": "ferromagnetic", "kind_of_order_is_decided_in_this_method": false}, "notes_on_the_results": {"notes": ["In 10²¹ V/m², Vzz comes out as +29.9 (asymmetry 0.26) at Np. That isn't given as a value, since the f shell may be partly filled, and this calculation can't be relied on for which of its orbitals are filled.", "By Löwdin's projections, N1's p orbital along the axis of Vzz holds 1.36 electrons, and the two across it 1.39 each on average; N2's p orbital along the axis of Vzz holds 1.43 electrons, and the two across it 1.37 each on average. These counts move charge from anions to cations, so they compare only between sites with like neighbours, and to about 0.03 electron. In our tests an imbalance of under 0.2 electron followed the gradient poorly.", "Where the asymmetry is near 1, Vzz's sign and axis say little.", "The remaining notes are on the crystal's structure and ground state.", "The magnetic order is undecided, since the lowest states are too close to rank with confidence.", "The gap depends on the order: in r²SCAN and on the same k-points, another state, with opposed spins and no net moment, has a gap that is 0.13 eV wider."]}, "run_times": {"this_property": ["r²SCAN single point with electric field gradients (8 atoms, 320 k-points, spin-polarised): 33 s on 16 vCPUs (Intel Xeon).", "r²SCAN single point (8 atoms, 320 k-points, spin-polarised): 19 s on 16 vCPUs (AMD EPYC).", "Together these used 14 vCPU-minutes."]}}